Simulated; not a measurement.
{"formula": "BaSrOTe", "space_group": "Cmcm", "property": "effective masses", "method": {"name": "r²SCAN+rVV10 without spin–orbit coupling or phonons, as the bare bands' conductivity masses, averaged over each edge's carriers at 300 K", "program": "The DFT code and BoltzTraP2 26.3.1", "known_error": "In our tests against HSE06 with spin–orbit coupling, r²SCAN's mean masses were 8% off for the electrons of 12 semiconductors and 13% off for the holes of nine, which were mostly too light."}, "notes": ["A carrier's mass is the harmonic mean over directions.", "The distance to the next band is the least at one k-point, among the states within 0.1 eV of the edge.", "Spin–orbit coupling on its heavy atoms can change the masses markedly.", "The remaining notes are on the crystal's structure and ground state.", "The gap in r²SCAN+rVV10 is typically 20 to 30% too narrow, by our tests."], "values": {"electron_mass_mₑ": 0.83, "electron_masses_by_direction_mₑ": {"along c": 0.64, "along b": 0.75, "along a": 1.4}, "electron_density_of_states_mass_mₑ": 0.93, "effective_density_of_conduction_states_at_300_K_per_cm3": 2.2e+19, "conduction_bottom_at": "Γ", "distance_to_the_next_conduction_band_eV": 0.0, "hole_mass_mₑ": 0.53, "hole_masses_by_direction_mₑ": {"along a": 0.22, "along c": 1.7, "along b": 1.8}, "hole_density_of_states_mass_mₑ": 0.81, "effective_density_of_valence_states_at_300_K_per_cm3": 1.8e+19, "valence_top_at": "Γ", "distance_to_the_next_valence_band_eV": 0.38}, "structure": {"cell": {"a": 4.48, "b": 14.943, "c": 7.255}, "sites": [["Ba", "4c", 0, 0.3134, 0.25], ["Sr", "4a", 0, 0, 0], ["O", "4c", 0, 0.8941, 0.25], ["Te", "4c", 0, 0.6205, 0.25]], "relaxed_in": "r²SCAN+rVV10", "starting_structure": "a calculated one from the Open Quantum Materials Database"}, "ground_state": {"method": "r²SCAN+rVV10", "program": "dft", "energy_above_hull_meV_per_atom": 96, "magnetic_order": "none"}, "notes_on_the_results": {"notes": ["The remaining notes are on the crystal's structure and ground state.", "The crystal's relaxation began in space group Pnma with 16 atoms in the primitive cell, and ended within 0.03 Å of the higher symmetry of space group Cmcm."]}, "run_times": {"this_property": ["r²SCAN+rVV10 single point with band energies (8 atoms, 48 k-points, bands at 50 k-points): 40 s on 4 vCPUs (Intel Xeon).", "r²SCAN+rVV10 single point with band energies, 5 runs (8 atoms, 48 k-points): from 7 s (bands at 236 k-points) to 27 s (bands at 248 k-points) on 16 vCPUs, summing to 73 s.", "BoltzTraP2, band interpolation and Boltzmann transport (8 atoms, 4 bands, 697 irreducible k-points): 18 s on 4 vCPUs (AMD EPYC).", "Together these used 23 vCPU-minutes."]}}